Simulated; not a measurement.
{"formula": "Fe2TiO4", "space_group": "C2/c", "property": "magnetic ordering temperature, exchange couplings and magnons", "method": {"name": "r²SCAN linear response, with a classical Monte Carlo", "program": "The DFT code and UppASD 6.0.2", "known_error": "On insulators it came within a fifth of the measured ordering temperature for 10 of 16 in our first test, but within a quarter for only 3 of 11 in a second, where it gave 0.5 to 5 times the measured one."}, "notes": ["The spins are turned slightly, with all the electrons free to relax, and the energy is mapped on E = −Σ J e·e over pairs of unit vectors, so a positive J favours parallel spins.", "The response is on a k-mesh of 576 points, with 152 empty bands and a smearing of 0.1 eV.", "The response leaves out the U with which the crystal was relaxed.", "The Curie–Weiss temperature is much rougher than an ordering temperature, and can have the wrong sign where couplings compete.", "An element's sites are numbered as they come in the structure.", "The remaining notes are on the crystal's structure and ground state.", "In our tests on oxides, the gap in r²SCAN with a U missed measured ones by 0.5 eV on average, and was about as often too wide as too narrow.", "r²SCAN+U can choose the wrong magnetic order, or give one to a crystal that really has none."], "caution": "The crystal's structure or ground state is in some doubt; see the notes after the results.", "values": {"curie_temperature_K": null}, "structure": {"cell": {"a": 8.281, "b": 8.905, "c": 5.901, "beta": 133.9}, "sites": [["Fe", "4a", 0, 0, 0], ["Fe", "4e", 0, 0.3873, 0.25], ["Ti", "4c", 0.25, 0.25, 0], ["O", "8f", 0.0048, 0.2482, 0.53], ["O", "8f", 0.2435, 0.0313, 1.0011]], "relaxed_in": "r²SCAN+U (U = 2.5 eV on Fe and 1.4 eV on Ti)", "starting_structure": "a calculated one from the Materials Project"}, "ground_state": {"method": "r²SCAN+U", "program": "dft", "energy_above_hull_meV_per_atom": 20, "magnetic_order": "ferrimagnetic"}, "notes_on_the_results": {"notes": ["Since this calculation closes the gap, none of the figures below is given as a value.", "In this calculation it is a metal, although the ground state has a gap, so what follows are a metal's couplings and may be far from the insulator's. Its spins are Fe1 3.97 and Fe2 3.76 μB, with what they induce around them.", "The chief couplings in meV, each with the first atom's number of such neighbours and how their spins lie: Fe1–Fe1 +7.9 (2 at 2.95 Å, parallel); Fe1–Fe2 −15.3 (2 at 3.44 Å, opposed), −6.5 (2 at 3.51 Å, opposed), −7.5 (2 at 3.75 Å, opposed), +1.5 (2 at 5.65 Å, opposed); Fe2–Fe2 −2.2 (2 at 3.57 Å, parallel), +1.5 (2 at 3.86 Å, parallel).", "All of one atom's couplings add up to: Fe1 +65.0, Fe2 +53.9 meV. In such a sum each counts as positive where it favours this order. The model fades them out between 7 and 14 Å, and each sum is of the faded ones, though the chief couplings are given whole. In the model, parallel spins lie 53 meV per spin above this order, with the structure held.", "In the model this order is stable against every small turn, so no spiral, canting or other order lies lower.", "In a classical Monte Carlo (UppASD) it orders at 141 K, against 231 K in mean field. The Curie–Weiss temperature is −182 K. In a ferrimagnet the Curie–Weiss temperature describes only the susceptibility far above the transition, and says little about the transition itself.", "Magnons, by UppASD's linear spin-wave theory without anisotropy: their band is 43 meV wide, and the long waves' energy doesn't go as the square of their wavevector, so no stiffness is given for them. The higher magnons would be broadened by the electrons' spin flips.", "The remaining notes are on the crystal's structure and ground state.", "Another structure of this formula, one built by analogy with a form of Mn₂TiO₄, in space group P4_3, lies 15 meV per atom below the crystal.", "Another structure of this formula, in space group C2/m, lies 9 meV per atom below the crystal.", "The lowest calculated mixture of competing phases rests on the fitted energy of Fe, with which that metal's compounds are usually off by 0.1 eV for each of its atoms, and seldom by over 0.3. Alloys and other metal-rich compounds of Fe are left out in r²SCAN+U, and one of them might lower the mixture."]}, "run_times": {"this_property": ["r²SCAN single point (14 atoms, 5×5×5 k-mesh, spin-polarised, light settings): 42 s on 4 vCPUs (AMD EPYC).", "r²SCAN single point with exchange couplings (14 atoms, 576 k-points, spin-polarised): 61 min on 16 vCPUs (AMD EPYC).", "UppASD, classical Heisenberg Monte Carlo temperature scan with the model's ground state and spin waves (4 spins and 600 couplings per cell, supercells of some thousands of spins): 27 s on 16 vCPUs (AMD EPYC).", "Together these used 16 vCPU-hours."]}}